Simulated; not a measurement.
{"property": "energy of a planar fault", "host": "CdTe", "host_structure": "zinc-blende", "fault": "coherent twin boundary on (1 1 1)", "condition": "10×10²⁰ free electrons per cm³", "series": ["The coherent twin boundary on (1 1 1) in zinc-blende CdTe, by free carriers"], "definition": "The energy is the excess over the perfect crystal, for each unit of the fault's area. The twin is a rotated one, which keeps the crystal's polarity. The carriers have a uniform background of opposite charge in place of dopants, in the neutral crystal's lattice. The smearing weakens their binding, and a deep level can draw only on the carriers of this short cell.", "method": "r²SCAN, with plane waves and PAW, in a periodic cell of 36 atoms with no vacuum, and two boundaries in its 68 Å. The stacking defines the structure, so none was searched for. The atoms and the cell relaxed along the normal, keeping the threefold symmetry. The plane waves faded out smoothly about a cutoff of 390 eV, with Gaussian smearing of 0.1 eV, and energies are taken to zero width. It was relaxed on 11×11×1 k-points, and its energy is on 22×22×2. The DFT code's search for lower electronic states ran on each final structure, and included magnetic ones. HSE06, PBEsol and LDA repeated it as single points on r²SCAN's structures, at 300, 300 and 300 eV. The structures were scaled by 0.990 for PBEsol and 0.977 for LDA, which brings the pure host to that functional's own volume. HSE06 took the coarser mesh, and its energies add r²SCAN's change from that to the finer one. There is no spin–orbit coupling, and no vibration or temperature. Neighbours are listed out to 3.46 Å, or to 1.22 times the nearest one's distance if that is more.", "known_errors": "Against measured intrinsic, I2 and single Shockley faults in 20 semiconductors, the median error was 10% (6 mJ/m²) in r²SCAN, 11% in HSE06, 18% in PBEsol and 29% in LDA. r²SCAN missed by a factor of 1.7 to 4.6 in ZnO, where it was low, and in GaN, InN, BeO, ZnS and ZnSe, where it was high. Other stackings' energies weren't checked. Cells half as long again moved 14 faults' energies by 1.2 mJ/m² (0.5%) on average, and at most by 9 (2.5%). The effect of strain or of carriers hasn't been checked against measurements.", "fault_energy_mJ_per_m2": {"r2SCAN": 10.9, "HSE06": 10.6, "PBEsol": 12.9, "LDA": 14.6}, "agreement": "The methods agree on the sign. They span 4, or 33% of their mean size.", "at_the_fault_r2SCAN": {"energy_for_each_cell_of_the_plane_meV": 12.6, "area_of_that_cell_ang2": 18.62, "on_the_coarser_mesh_mJ_per_m2": 11.7, "expansion_along_the_normal_ang": 0.007, "layers_by_cubic_or_hexagonal_stacking": "cccchcccccccchcccc", "nearest_inequivalent_atoms": [{"element": "Cd", "height_ang": -5.21, "stacking": "cubic", "neighbours_ang": "4 Te at 2.839", "bader_charge_e": 0.57}, {"element": "Te", "height_ang": -2.37, "stacking": "cubic", "neighbours_ang": "4 Cd at 2.841", "bader_charge_e": -0.65}, {"element": "Cd", "height_ang": -1.42, "stacking": "hexagonal", "neighbours_ang": "3 Te at 2.840, 1 Te at 2.847", "bader_charge_e": 0.57}, {"element": "Te", "height_ang": 1.42, "stacking": "hexagonal", "neighbours_ang": "3 Cd at 2.839, 1 Cd at 2.847", "bader_charge_e": -0.65}, {"element": "Cd", "height_ang": 2.37, "stacking": "cubic", "neighbours_ang": "4 Te at 2.838", "bader_charge_e": 0.58}, {"element": "Te", "height_ang": 5.21, "stacking": "cubic", "neighbours_ang": "1 Cd at 2.835, 3 Cd at 2.840", "bader_charge_e": -0.64}]}, "perfect_crystal_r2SCAN": {"space_group": "F-43m (216)", "unstrained_cell_to_which_the_indices_refer": {"a_ang": 6.558, "b_ang": 6.558, "c_ang": 6.558, "alpha": 90.0, "beta": 90.0, "gamma": 90.0}, "bulk_modulus_at_fixed_shape_and_sites_GPa": 40, "unstrained_gap_eV": 1.17, "atoms": [{"element": "Te", "neighbours_ang": "4 Cd at 2.839", "bader_charge_e": -0.64}, {"element": "Cd", "neighbours_ang": "4 Te at 2.839", "bader_charge_e": 0.57}]}, "structure_r2SCAN": {"space_group": "P6_3mc (186)", "cell_ang": [[4.637, 0.0, 0.0], [2.318, 4.016, 0.0], [0.0, 0.0, 68.162]], "atoms_ang": ["Cd 0.000 0.000 -0.008", "Te 0.000 0.000 2.833", "Cd 4.637 2.677 3.778", "Te 4.637 2.677 6.620", "Cd 2.318 1.339 7.564", "Te 2.318 1.339 10.406", "Cd 0.000 0.000 11.348", "Te 0.000 0.000 14.190", "Cd 4.637 2.677 15.139", "Te 4.637 2.677 17.986", "Cd 0.000 0.000 18.933", "Te 0.000 0.000 21.768", "Cd 2.318 1.339 22.715", "Te 2.318 1.339 25.553", "Cd 4.637 2.677 26.501", "Te 4.637 2.677 29.339", "Cd 0.000 0.000 30.287", "Te 0.000 0.000 33.127", "Cd 2.318 1.339 34.074", "Te 2.318 1.339 36.914", "Cd 4.637 2.677 37.860", "Te 4.637 2.677 40.701", "Cd 0.000 0.000 41.645", "Te 0.000 0.000 44.487", "Cd 2.318 1.339 45.429", "Te 2.318 1.339 48.271", "Cd 4.637 2.677 49.220", "Te 4.637 2.677 52.067", "Cd 2.318 1.339 53.014", "Te 2.318 1.339 55.849", "Cd 0.000 0.000 56.797", "Te 0.000 0.000 59.634", "Cd 4.637 2.677 60.582", "Te 4.637 2.677 63.420", "Cd 2.318 1.339 64.368", "Te 2.318 1.339 67.208"]}, "notes_on_the_results": {"doubts": ["In HSE06 the DFT code warned of excitonic_instability. That is a numerical caution on a cell with little or no gap, and not a finding."]}, "run_times": ["r²SCAN relaxation of the perfect crystal, in the DFT code (2 atoms): 9 s on 8 vCPUs (AMD EPYC).", "r²SCAN relaxation of a fault, with single points of it and of the perfect crystal, in the DFT code (36 atoms): 588 s on 16 vCPUs (AMD EPYC).", "HSE06 single points on r²SCAN's structures, in the DFT code (36 atoms): 1,613 s on 16 vCPUs (Intel Xeon).", "PBEsol search for the perfect crystal's volume, in the DFT code (2 atoms): 4 s on 8 vCPUs (AMD EPYC).", "PBEsol single points on r²SCAN's structures, in the DFT code (36 atoms): 299 s on 16 vCPUs (Intel Xeon).", "LDA search for the perfect crystal's volume, in the DFT code (2 atoms): 3 s on 8 vCPUs (AMD EPYC).", "LDA single points on r²SCAN's structures, in the DFT code (36 atoms): 370 s on 16 vCPUs (AMD EPYC 9755)."]}